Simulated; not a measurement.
{"formula": "SrF2", "space_group": "Fm-3m", "property": "effective masses", "method": {"name": "r²SCAN without spin–orbit coupling or phonons, as the bare bands' conductivity masses, averaged over each edge's carriers at 300 K", "program": "The DFT code and BoltzTraP2 26.3.1", "known_error": "In our tests against HSE06 with spin–orbit coupling, r²SCAN's mean masses were 8% off for the electrons of 12 semiconductors and 13% off for the holes of nine, which were mostly too light."}, "notes": ["The distance to the next band is the least at one k-point, among the states within 0.1 eV of the edge.", "The remaining notes are on the crystal's structure and ground state.", "The gap of a halide in r²SCAN is typically 25 to 35% too narrow, by our tests."], "structure": {"cell": {"a": 5.791}, "sites": [["Sr", "4a", 0, 0, 0], ["F", "8c", 0.25, 0.25, 0.25]], "relaxed_in": "r²SCAN", "starting_structure": "a measured one from the Crystallography Open Database"}, "values": {"electron_mass_mₑ": 0.53, "electron_density_of_states_mass_mₑ": 0.53, "effective_density_of_conduction_states_at_300_K_per_cm3": 9.7e+18, "conduction_bottom_at": "Γ", "distance_to_the_next_conduction_band_eV": 3.21, "hole_mass_mₑ": 3.0, "hole_density_of_states_mass_mₑ": 12, "effective_density_of_valence_states_at_300_K_per_cm3": 1e+21, "valence_top_at": "X", "distance_to_the_next_valence_band_eV": 0.0}, "ground_state": {"method": "r²SCAN", "program": "dft", "energy_above_hull_meV_per_atom": 0, "magnetic_order": "none"}, "run_times": {"this_property": ["r²SCAN single point with band energies, 5 runs (3 atoms, 6×6×6 k-mesh): from 3 s (bands at 45 k-points) to 5 s (bands at 320 k-points) on 4 vCPUs (Intel Xeon), summing to 21 s.", "BoltzTraP2, band interpolation and Boltzmann transport (3 atoms, 4 bands, 501 irreducible k-points): 12 s on 4 vCPUs (AMD EPYC).", "Together these used 2.2 vCPU-minutes."]}}